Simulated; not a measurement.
{"formula": "KPbNiF6", "space_group": "P312", "property": "relaxed structure and formation energy", "method": {"name": "r²SCAN+U (U = 2.4 eV on Ni)", "program": "dft", "known_error": "On oxides and halides with a U in our tests, it missed measured formation enthalpies by 0.03 eV per atom and volumes by 1% on average. Its competing phases and elements may have used any of our builds. Put on one zero, their energies agreed within 0.13 meV per atom in nine of ten, but about one magnetic run in fifty ended in another state."}, "notes": ["A learned potential took the relaxation's first steps, and DFT finished it. No distortion of lower symmetry was looked for, except any that an order of spins or orbitals brings, so the crystal may be unstable against one.", "The values with spin–orbit coupling rest on a further run, with no atom moved and the spins started along c. All the others leave it out. In our tests on four compounds of Pb, formation energies lay 0.12 eV per atom below measured enthalpies on average without the coupling, and 0.03 below with it.", "The hull is built from a list of measured and predicted phases of these elements, in the same method. Most of those were relaxed by a learned potential and then loosely by DFT, which in a few left the potential's cell as it was.", "The energies of the metals with a U, and of O₂, F₂ and Cl₂, each have a shift that is fitted to measured formation enthalpies.", "In our tests on fluorides of Cr and Co, the method favoured the metal's higher valence by about 0.2 eV per metal atom, which bears on the energy above the hull.", "The formation energy is relative to bcc K, fcc Pb, Ni's fitted energy and F₂'s fitted energy.", "Our list of phases has no other structure of this formula, so none was compared.", "Its gap is called direct or indirect in the zone of the magnetic cell, which is twice as large as the crystal's primitive cell and folds its bands.", "In our tests on five chlorides and bromides, the gap in r²SCAN with a U was up to 1.5 eV too narrow. We have tested no fluoride, whose gap may be several eV too narrow.", "r²SCAN+U can choose the wrong magnetic order, or give one to a crystal that really has none."], "caution": "Some of these results are doubtful; see the notes after them.", "values": {"formation_energy_eV_per_atom": -2.404, "energy_above_hull_meV_per_atom": 118, "band_gap_eV": 0.32, "gap_is_direct": false, "least_direct_gap_eV": 0.7, "density_g_per_cm3": 4.45, "volume_Å3_per_atom": 17.39, "magnetic_order": "antiferromagnetic", "kind_of_order_is_decided_in_this_method": true, "net_moment_μB_per_formula_unit": 0.0, "formation_energy_with_spin_orbit_eV_per_atom": -2.367, "band_gap_with_spin_orbit_eV": 0.32, "dimensions_of_bonding": 3, "is_polar": false, "nearest_neighbours_Å": {"Ni–F": 2.01, "Pb–F": 2.26, "K–F": 2.68}, "neighbours": {"K": "6 F at 2.68 Å [KF₆ octahedron, angles 86 to 99°]", "Pb": "6 F at 2.26 Å [PbF₆ octahedron, angles 74 to 97°]", "Ni": "6 F at 2.01 Å [NiF₆ octahedron, angles 85 to 92°]", "F": "1 Ni at 2.01 Å, 1 Pb at 2.26 Å (Ni–F–Pb 100°) and 1 K at 2.68 Å"}, "shortest_distances_of_other_pairs_Å": {"Pb–Ni": 3.29}, "lowest_mixture_of_other_formulas": [{"formula": "Pb3F8", "space_group": "Pna2_1", "share_of_atoms": 0.306, "formation_energy_eV_per_atom": -2.41, "structure_is_by_analogy": true}, {"formula": "KNiF3", "space_group": "Pm-3m", "share_of_atoms": 0.278, "formation_energy_eV_per_atom": -2.675, "structure_is_from": "the Materials Project"}, {"formula": "K2PbF6", "space_group": "P-3m1", "share_of_atoms": 0.25, "formation_energy_eV_per_atom": -2.635, "structure_is_by_analogy": true}, {"formula": "NiF2", "space_group": "P4_2/mnm", "share_of_atoms": 0.167, "formation_energy_eV_per_atom": -2.309, "structure_is_from": "the Materials Project"}], "energy_above_that_mixture_meV_per_atom": 118}, "structure": {"cell": {"a": 5.692, "c": 5.578}, "sites": [["K", "1a", 0, 0, 0], ["Pb", "1d", "1/3", "2/3", 0.5], ["Ni", "1f", "2/3", "1/3", 0.5], ["F", "6l", 0.3845, 0.0332, 0.2972]], "relaxed_in": "r²SCAN+U (U = 2.4 eV on Ni)", "before_relaxation": {"source": "a calculated one from the Alexandria database", "space_group": "P312", "cell": {"a": 5.773, "c": 5.58}, "sites": [["K", "1a", 0, 0, 0], ["Pb", "1d", "1/3", "2/3", 0.5], ["Ni", "1f", "2/3", "1/3", 0.5], ["F", "6l", 0.3859, 0.0317, 0.2944]]}}, "notes_on_the_results": {"notes": ["Through its 6 F, Pb shares edges with 3 Ni. Through its 6 F, Ni shares edges with 3 Pb. That count leaves out K.", "Occupations of the d shells' natural orbitals, out of 1 for each spin, with U = 2.4 eV on Ni: Ni, majority 1.00 × 5 and minority 0.99 × 2, 0.98, 0.11 × 2.", "The electrons with a U may settle in several states, and this is the lowest that a search found in this cell.", "Spin–orbit coupling changes the gap by at most a third, and on average narrows the direct gaps by under a third of the least one, so the bands are taken not to be inverted by it."]}, "run_times": {"relaxation_and_ground_state": ["The learned potential PET-OMat, first guess at the structure, which DFT may not use (9 atoms): 7 s on 4 vCPUs (Intel Xeon).", "r²SCAN+U single point, 12 runs: from 11 s (9 atoms, 96 k-points, light settings) to 57 s (9 atoms, 384 k-points, spin-polarised) on 4 vCPUs (Intel Xeon), summing to 5.0 min.", "r²SCAN+U single point, 4 runs (spin-polarised): from 12 s (18 atoms, 48 k-points, light settings) to 45 s (18 atoms, 150 k-points) on 16 vCPUs (Intel Xeon), summing to 2.5 min.", "r²SCAN+U search for the lowest filling of the orbitals, 2 runs (spin-polarised, light settings): 15 s (9 atoms, 3×3×3 k-mesh) and 25 s (18 atoms, 12 k-points) on 4 vCPUs (Intel Xeon).", "r²SCAN+U relaxation (9 atoms, 150 k-points, spin-polarised, 5 steps): 11 s on 16 vCPUs (Intel Xeon).", "r²SCAN+U single point with band energies, 2 runs (18 atoms, 150 k-points, spin-polarised): 33 s (bands at 70 k-points) and 35 s (bands at 40 k-points) on 16 vCPUs (Intel Xeon).", "r²SCAN+U single point with band energies (18 atoms, 48 k-points, bands at 10 k-points, spin-polarised): 36 s on 4 vCPUs (Intel Xeon).", "r²SCAN+U+SOC single point with band energies, 2 runs (18 atoms, 48 k-points): 21 s (bands at 10 k-points) and 29 s (with a search for the band edges over many further k-points) on 16 vCPUs (Intel Xeon).", "Together these used 99 vCPU-minutes."]}}